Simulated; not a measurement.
{"material": "amorphous SiO₂/largely crystalline HfO₂ with an oxide layer of 50% B and 50% La", "family": "dipole layers between amorphous silica and largely crystalline hafnia", "design": {"dopant": "B", "codopant": "La", "share": 50}, "added_cations_1e14_per_cm2": {"B": 3.63, "La": 3.63}, "method": "Learned potentials made this structure. NEP89 quenched the two films, and PET-MAD relaxed them, and then, with every mass set to 25 u, melted the middle of the stack at 5000 K, held it at 3200 K for 4.5 ps, cooled it to 1400 K in 9 ps and then to 100 K, and relaxed it. r²SCAN at 500 eV (PAW, Γ point, dipole correction) then relaxed it for up to 12 steps, towards 0.12 eV/Å. Atoms tagged 0 stayed where the potentials put them, and those tagged 2 moved as one body. The undoped stacks' and crystalline oxides' values were calculated beforehand in the DFT code, with the same PAW files. A threshold shift is the vacuum step of a blank, which is the same stack with a layer of HfO₂, less this stack's.", "check_against_measurements": "This method missed its check: for six elements, differences between mean shifts were 0.32 V off, where 0.25 was allowed and predicting no change gives 0.44. That supports a large change's direction, and not its size. The other quantities are unchecked.", "limits": "There is no silicon channel, gate metal or fixed charge, and the layer was put at the interface by hand. The potentials have no explicit long-range electrostatics. PET-MAD's energies favour large dipoles more than r²SCAN's do, so it probably exaggerates differences between layers. The slab's free faces can set its gap. The melt's height is fixed by an assumed volume for each oxide, which the added thickness mostly repeats.", "note": "This is one small glass. Its step scatters from glass to glass by 0.6 to 1.2 V, depending on the layer, so only the mean of many is a prediction. A state's shares are as the DFT code divides it among the atoms, and another division would give other shares.", "zero_of_the_shifts": "The blank only adds HfO₂ to HfO₂, which should shift nothing, yet its vacuum step lies 0.26 ± 0.05 V from that of the stack with no layer, for an unknown cause. So the zero of these shifts is unsure by about that much, and those from the blank were mostly more negative than the measured ones.", "threshold_shift_of_all_cells_V": {"mean": -0.439, "standard_error": 0.071, "cells": 127, "mean_from_the_stack_with_no_layer": -0.179}, "r2SCAN": {"vacuum_step_hafnia_less_silica_eV": -2.006, "slab_gap_eV": 3.831, "highest_filled_state_shares": {"O": 0.91, "Si": 0.0, "Hf": 0.01, "B": 0.03, "La": 0.05}, "lowest_empty_state_shares": {"O": 0.4, "Si": 0.0, "Hf": 0.6, "B": 0.0, "La": 0.0}, "threshold_shift_V": 0.414, "largest_force_left_eV_per_angstrom": 0.096, "dopants": {"B": {"effective_coordination_number": 2.91, "oxygen_bond_angstrom": 1.368, "share_of_its_oxygens_on_Si": 0.08, "share_of_its_oxygens_on_Hf": 0.58}, "La": {"effective_coordination_number": 5.17, "oxygen_bond_angstrom": 2.394, "share_of_its_oxygens_on_Si": 0.2, "share_of_its_oxygens_on_Hf": 0.6}}, "Si_O_Si_bridges": 46, "oxygens_on_one_Si": 4, "O_O_bonds": 0}, "structure_from_the_learned_potentials": {"cell_angstrom": [10.5, 10.5, 29.0], "elements": "O O O Si O Si O Si O O O Si Si O Si O Si O O Si O O O Si Si O O O Si Si O Si O Si O Si O Si O Si O O Si O Si O O O O Si O O O O O O O O O O Si O Si O Si O O O O O Si O O O O O Hf O Hf Hf Hf Hf O O O O Hf O O Hf O O Hf O O Hf O O Hf O O O Hf O O O O Hf O Hf Hf O O O Hf O Hf O Hf O Hf O O Hf O O O O O O O O O O Hf Hf O Hf O Hf O O Hf O O O B O O La O O O O O La La B O O O B B La", "tags": "00010110010111000001011011011100011010101001101101001010110000110101000111112111221121212222221222112111212122122211121211122221211211212212211211111111111111111111", "positions_angstrom": [[5.747, 2.725, 7.595], [1.735, 3.892, 5.626], [0.318, 4.396, 7.773], [6.198, 3.113, 9.091], [6.294, 5.914, 7.455], [4.846, 4.021, 11.569], [1.531, 3.828, 10.056], [0.259, 4.372, 6.146], [9.318, 0.576, 5.365], [8.272, 5.394, 12.135], [5.131, 6.697, 5.359], [9.802, 9.636, 10.626], [0.713, 4.962, 9.235], [1.682, 2.052, 12.168], [8.843, 1.992, 6.025], [10.344, 5.91, 5.742], [7.461, 5.685, 8.557], [9.013, 8.357, 6.005], [1.593, 8.544, 7.729], [6.778, 9.081, 11.032], [6.5, 4.325, 5.404], [5.649, 8.94, 9.85], [10.313, 9.655, 12.176], [5.953, 2.95, 6.006], [1.603, 7.955, 9.216], [6.739, 7.741, 12.05], [3.918, 0.04, 8.592], [9.916, 5.346, 10.158], [9.886, 5.507, 11.783], [4.267, 8.964, 8.98], [9.634, 3.344, 5.535], [9.035, 6.769, 6.207], [1.346, 0.962, 8.397], [1.737, 3.55, 11.673], [5.584, 2.692, 12.195], [6.416, 5.857, 5.826], [0.326, 8.573, 9.954], [2.049, 9.017, 6.246], [6.353, 1.733, 9.932], [10.226, 0.905, 8.428], [7.087, 6.406, 9.938], [4.352, 7.884, 7.698], [3.193, 3.701, 6.354], [1.569, 6.342, 9.14], [6.99, 6.19, 11.527], [0.735, 9.336, 5.389], [3.012, 8.432, 9.897], [5.665, 5.382, 12.071], [9.304, 1.963, 7.594], [5.638, 1.25, 11.351], [8.743, 6.346, 7.779], [9.842, 10.011, 7.701], [0.52, 4.487, 12.357], [4.4, 3.028, 5.441], [8.292, 9.073, 10.46], [3.531, 5.275, 6.836], [5.085, 3.972, 9.944], [3.286, 4.141, 11.99], [7.236, 1.981, 5.69], [2.794, 10.474, 6.354], [9.833, 9.723, 6.101], [7.792, 6.409, 5.251], [0.163, 8.315, 13.088], [7.534, 6.895, 15.753], [3.943, 6.858, 6.462], [9.846, 0.64, 9.988], [7.516, 4.09, 8.874], [10.203, 6.993, 12.303], [2.828, 7.73, 5.648], [3.059, 2.506, 7.477], [2.815, 0.906, 7.706], [4.154, 0.679, 11.436], [0.491, 2.093, 18.342], [1.779, 9.405, 15.86], [1.667, 2.83, 15.201], [7.178, 7.203, 18.099], [0.428, 5.635, 23.318], [3.889, 4.984, 17.941], [0.046, 2.763, 16.234], [0.508, 0.61, 19.551], [2.18, 8.3, 22.214], [7.427, 5.636, 23.318], [1.797, 8.306, 13.131], [0.629, 4.442, 17.369], [7.429, 6.888, 21.735], [3.639, 9.545, 17.416], [9.178, 8.299, 22.216], [5.65, 2.796, 20.144], [7.426, 4.164, 21.931], [5.675, 3.048, 22.22], [0.427, 9.414, 21.931], [9.176, 4.488, 23.746], [7.429, 0.384, 23.324], [7.426, 1.637, 21.743], [3.915, 7.128, 18.761], [0.428, 0.383, 23.325], [5.682, 9.736, 23.746], [2.178, 4.486, 23.748], [7.244, 9.281, 18.943], [2.476, 3.239, 20.046], [7.43, 9.417, 21.927], [5.773, 5.441, 20.033], [7.57, 6.216, 19.796], [4.168, 2.115, 17.499], [5.673, 1.68, 23.697], [6.682, 9.676, 17.121], [2.176, 6.928, 23.686], [0.468, 4.061, 19.263], [5.678, 6.931, 23.688], [3.926, 5.636, 23.316], [7.051, 3.338, 15.88], [3.924, 4.162, 21.928], [9.176, 9.735, 23.749], [9.179, 1.678, 23.697], [10.315, 9.521, 16.239], [9.36, 5.416, 19.433], [5.258, 0.554, 16.746], [2.175, 1.676, 23.699], [3.861, 9.135, 19.388], [5.675, 4.49, 23.742], [3.959, 1.901, 19.426], [4.21, 6.759, 16.391], [7.322, 2.997, 17.822], [2.176, 3.045, 22.223], [0.427, 6.887, 21.733], [3.928, 6.888, 21.733], [2.18, 9.734, 23.744], [9.24, 2.926, 20.137], [9.18, 6.929, 23.69], [8.758, 8.093, 20.046], [8.929, 3.525, 15.381], [0.427, 1.636, 21.741], [2.554, 0.416, 19.64], [2.196, 8.396, 20.176], [9.176, 3.048, 22.222], [3.769, 5.362, 19.957], [3.925, 1.637, 21.741], [5.68, 8.3, 22.214], [9.113, 8.105, 17.177], [3.93, 0.383, 23.324], [3.932, 9.416, 21.93], [5.403, 0.311, 19.087], [7.527, 2.099, 19.538], [0.428, 4.163, 21.931], [5.586, 4.513, 15.189], [3.794, 0.077, 15.362], [4.069, 6.344, 17.63], [1.729, 5.601, 19.725], [4.053, 8.418, 13.581], [5.597, 6.878, 14.538], [5.735, 8.464, 20.098], [6.58, 10.482, 11.841], [2.992, 6.319, 14.055], [0.393, 9.66, 18.299], [10.012, 8.562, 14.508], [2.722, 0.219, 13.065], [3.223, 4.415, 15.599], [2.964, 7.598, 13.62], [6.307, 1.6, 15.483], [8.493, 0.352, 19.326], [9.892, 0.862, 16.057], [3.011, 9.8, 16.201], [7.956, 7.382, 16.899], [0.346, 7.373, 19.099]]}, "structure_after_r2SCAN": {"cell_angstrom": [10.5, 10.5, 29.0], "elements": "O O O Si O Si O Si O O O Si Si O Si O Si O O Si O O O Si Si O O O Si Si O Si O Si O Si O Si O Si O O Si O Si O O O O Si O O O O O O O O O O Si O Si O Si O O O O O Si O O O O O Hf O Hf Hf Hf Hf O O O O Hf O O Hf O O Hf O O Hf O O Hf O O O Hf O O O O Hf O Hf Hf O O O Hf O Hf O Hf O Hf O O Hf O O O O O O O O O O Hf Hf O Hf O Hf O O Hf O O O B O O La O O O O O La La B O O O B B La", "tags": "00010110010111000001011011011100011010101001101101001010110000110101000111112111221121212222221222112111212122122211121211122221211211212212211211111111111111111111", "positions_angstrom": [[5.747, 2.725, 7.595], [1.735, 3.892, 5.626], [0.318, 4.396, 7.773], [6.197, 3.126, 9.083], [6.294, 5.914, 7.455], [4.825, 4.063, 11.531], [1.48, 3.896, 10.063], [0.259, 4.372, 6.146], [9.318, 0.576, 5.365], [8.231, 5.437, 12.114], [5.131, 6.697, 5.359], [9.72, 9.672, 10.584], [0.666, 5.017, 9.232], [1.532, 2.214, 12.194], [8.843, 1.992, 6.025], [10.344, 5.91, 5.742], [7.461, 5.685, 8.557], [9.013, 8.357, 6.005], [1.593, 8.544, 7.729], [6.736, 9.123, 10.987], [6.5, 4.325, 5.404], [5.614, 8.943, 9.829], [10.088, 9.763, 12.156], [5.953, 2.95, 6.006], [1.575, 7.986, 9.224], [6.716, 7.791, 12.017], [3.918, 0.04, 8.592], [9.889, 5.467, 10.164], [9.841, 5.643, 11.795], [4.241, 8.964, 8.967], [9.634, 3.344, 5.535], [9.035, 6.769, 6.207], [1.346, 0.962, 8.397], [1.693, 3.694, 11.679], [5.59, 2.752, 12.164], [6.416, 5.857, 5.826], [0.314, 8.628, 9.984], [2.049, 9.017, 6.246], [6.408, 1.76, 9.924], [10.226, 0.905, 8.428], [7.072, 6.428, 9.918], [4.352, 7.884, 7.698], [3.193, 3.701, 6.354], [1.538, 6.38, 9.126], [6.95, 6.224, 11.504], [0.735, 9.336, 5.389], [2.992, 8.44, 9.895], [5.619, 5.434, 12.011], [9.304, 1.963, 7.594], [5.63, 1.313, 11.312], [8.743, 6.346, 7.779], [9.842, 10.011, 7.701], [0.534, 4.693, 12.353], [4.4, 3.028, 5.441], [8.222, 9.108, 10.352], [3.531, 5.275, 6.836], [5.058, 3.974, 9.908], [3.269, 4.194, 11.966], [7.236, 1.981, 5.69], [2.794, 10.474, 6.354], [9.833, 9.723, 6.101], [7.792, 6.409, 5.251], [-0.001, 8.496, 13.117], [7.364, 7.643, 15.675], [3.943, 6.858, 6.462], [9.814, 0.676, 9.971], [7.516, 4.09, 8.874], [10.04, 7.126, 12.404], [2.828, 7.73, 5.648], [3.059, 2.506, 7.477], [2.815, 0.906, 7.706], [4.12, 0.829, 11.296], [0.137, 2.814, 18.276], [1.617, 10.137, 15.636], [1.453, 3.501, 15.191], [6.885, 8.04, 17.988], [0.071, 6.478, 23.182], [3.561, 5.805, 17.83], [-0.192, 3.419, 16.137], [0.213, 1.296, 19.425], [1.822, 9.143, 22.077], [7.07, 6.479, 23.182], [1.628, 8.523, 13.062], [0.233, 5.157, 17.268], [7.071, 7.731, 21.598], [3.37, 10.38, 17.313], [8.82, 9.142, 22.08], [5.312, 3.636, 20.001], [7.068, 5.007, 21.794], [5.317, 3.892, 22.084], [0.069, 10.258, 21.794], [8.818, 5.331, 23.609], [7.071, 1.227, 23.188], [7.068, 2.481, 21.606], [3.504, 7.961, 18.592], [0.07, 1.226, 23.188], [5.325, 10.58, 23.609], [1.82, 5.329, 23.611], [6.961, 10.093, 18.859], [2.168, 4.048, 19.889], [7.073, 10.26, 21.79], [5.41, 6.286, 19.898], [7.217, 7.028, 19.677], [3.886, 2.898, 17.305], [5.315, 2.523, 23.56], [6.494, 10.506, 17.026], [1.818, 7.771, 23.549], [0.09, 4.813, 19.142], [5.32, 7.774, 23.551], [3.569, 6.479, 23.18], [6.89, 3.94, 15.692], [3.566, 5.006, 21.791], [8.818, 10.578, 23.612], [8.822, 2.521, 23.56], [10.139, 10.182, 16.073], [8.992, 6.221, 19.303], [5.038, 1.309, 16.62], [1.817, 2.519, 23.562], [3.524, 9.944, 19.269], [5.317, 5.333, 23.606], [3.655, 2.726, 19.247], [4.001, 7.536, 16.242], [7.031, 3.592, 17.637], [1.818, 3.889, 22.086], [0.07, 7.73, 21.596], [3.57, 7.732, 21.596], [1.822, 10.577, 23.607], [8.827, 3.773, 20.005], [8.822, 7.772, 23.554], [8.442, 8.909, 19.946], [8.754, 4.181, 15.192], [0.07, 2.479, 21.604], [2.277, 1.23, 19.508], [1.831, 9.247, 20.048], [8.818, 3.891, 22.085], [3.404, 6.194, 19.824], [3.567, 2.48, 21.604], [5.323, 9.143, 22.077], [8.863, 8.903, 17.119], [3.572, 1.226, 23.187], [3.574, 10.259, 21.793], [5.163, 1.159, 18.962], [7.178, 2.836, 19.423], [0.07, 5.006, 21.794], [5.459, 5.165, 15.121], [3.728, 0.612, 15.172], [3.751, 7.161, 17.474], [1.355, 6.373, 19.608], [3.901, 8.755, 13.29], [5.486, 7.405, 14.413], [5.393, 9.285, 19.968], [6.519, 10.506, 11.822], [2.964, 6.635, 13.873], [0.201, 10.418, 18.093], [9.939, 8.864, 14.552], [2.633, 0.388, 12.902], [3.09, 4.955, 15.563], [2.847, 7.892, 13.419], [6.061, 2.257, 15.271], [8.256, 1.122, 19.284], [9.685, 1.503, 15.842], [2.845, 10.49, 16.035], [7.716, 8.176, 16.818], [0.005, 8.135, 18.986]]}, "run_times": ["melt and quench of 2 cells with the learned potential PET-MAD, 64 runs (164 atoms): 2,577 to 6,967 s each on 4 vCPUs (AMD EPYC, Intel Xeon).", "r²SCAN relaxation, 128 runs (164 atoms): 108 to 1,309 s each on 16 vCPUs (AMD EPYC, Intel Xeon).", "HSE06 single point, 4 runs (164 atoms): 462 to 639 s each on 16 vCPUs (AMD EPYC)."]}